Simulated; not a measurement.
{"formula": "Sr3Ni4Sn4", "space_group": "I-43m", "property": "electric field gradients and quadrupole couplings", "method": {"name": "r²SCAN", "program": "our DFT code", "known_error": "In our tests on 74 crystals, none a known magnet or with a U, 83 quadrupole couplings lay typically 10% from the measured ones, but small ones can be far off, and in four salts with nearly degenerate d orbitals Fe's Mössbauer splittings were mostly 1.6 to 3 times too large."}, "notes": ["The gradients are for atoms at rest. Vzz is the tensor's principal value of largest size. A coupling is the size of eQVzz/h, for the isotope's tabulated quadrupole moment Q (Stone, IAEA, INDC(NDS)-0833, 2021).", "Spin–orbit coupling is left out, which can move the gradients at and beside Sn. In our tests it moved some heavy elements' by next to nothing, and Bi's in Bi₂Se₃ by over half.", "The gradient at Ni is less sure than the known error says. In our repeats of gradients over 0.3 × 10²¹ V/m² that passed our other checks, our DFT code's and VASP's sizes differed by over a quarter at 17 of 48 sites of Ni and 12 of 44 of Ir, against 4% of all others.", "The gradients are those of the magnetic state, whose order, uneven filling of the orbitals or slight distortion can give a site a gradient or an asymmetry that the structure's symmetry forbids. Where it makes a site's atoms differ, the largest is given. An NQR line leaves out the hyperfine field of that order, which would split it.", "The remaining notes are on the crystal's structure and ground state.", "r²SCAN can give a metal moments that are too large, or that the real one lacks, and can choose the wrong order."], "caution": "Some of these results are doubtful; see the notes after them.", "structure": {"cell": {"a": 7.899}, "sites": [["Sr", "6b", 0, 0.5, 0.5], ["Ni", "8c", 0.1182, 0.1182, 0.1182], ["Sn", "8c", 0.3039, 0.3039, 0.3039]], "relaxed_in": "r²SCAN", "starting_structure": "a calculated one from the Alexandria database"}, "values": {"sites": {"Sr": {"Vzz_1e21_V_per_m2": -10.5, "asymmetry": 0.0, "isotope": "87Sr", "quadrupole_coupling_size_MHz": 77.5, "highest_NQR_line_MHz": 12.9}, "Ni": {"Vzz_1e21_V_per_m2": -0.11, "asymmetry": 0.0, "Vzz_axis": "along ⟨111⟩ (towards a neighbouring Sn)", "isotope": "61Ni", "quadrupole_coupling_size_MHz": 0.438, "highest_NQR_line_MHz": 0.219}, "Sn": {"Vzz_1e21_V_per_m2": -14.6, "asymmetry": 0.0}}}, "ground_state": {"method": "r²SCAN", "program": "our DFT code", "energy_above_hull_meV_per_atom": 50, "magnetic_order": "ferromagnetic"}, "notes_on_the_results": {"notes": ["Among the atoms of Ni, Vzz lies along 4 different directions.", "By Löwdin's projections, Ni's d orbitals hold 8.88 electrons, and dxy + dx²−y² − (dxz + dyz)/2 − dz² is +0.04, with z along the axis of Vzz. These counts move charge from anions to cations, so they compare only between sites with like neighbours, and to about 0.03 electron. A positive imbalance makes Vzz more positive, but uneven p orbitals, which aren't counted, often outweigh it.", "At Sr and Sn, a coarser mesh of k-points may change the gradient by up to a quarter, or by 0.04 × 10²¹ V/m² where it is small."]}, "run_times": {"this_property": ["Our DFT code, r²SCAN single point with electric field gradients (11 atoms, 10×10×10 k-mesh, spin-polarised): 40 s on 16 vCPUs (AMD EPYC).", "Our DFT code, r²SCAN single point with electric field gradients (11 atoms, 8×8×8 k-mesh, spin-polarised): 80 s on 4 vCPUs (AMD EPYC).", "Our DFT code, r²SCAN single point (11 atoms, 8×8×8 k-mesh, spin-polarised): 81 s on 4 vCPUs (AMD EPYC).", "Together these used 21 vCPU-minutes."]}}